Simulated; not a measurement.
{"formula": "Mg6AuZn5", "space_group": "P2/m", "property": "optical response and colour of a metal", "method": {"name": "r²SCAN", "program": "dft", "known_error": "In our tests on 21 metals, its reflectance near 633 nm missed the measured one by 4 percentage points in the median, but by 19 to 28 in copper, TiN and AuAl₂, and in an earlier test by 38 in VN."}, "notes": ["The spectrum is that of independent particles, without local fields or spin–orbit coupling. The free electrons' damping isn't calculated, but taken as 0.1 eV. The transitions between bands are smeared by 0.1 eV, and their lifetimes, which would smooth peaks and dips, are left out.", "A reflectance is a flat surface's at normal incidence, and the colour is that of its mirror reflection in daylight. They and ε are means over polarisations. The film is free-standing and has that mean ε, and the sunlight is AM1.5G. The sphere is far smaller than the wavelength, and a value for a range is a mean over photon energy. The dip is the lowest clear local minimum from 390 to 750 nm, and its place is only rough.", "The lowest plasmon is taken as the first energy at which ε₁ rises through zero with an ε₂ under 2, or under 5 if that zero is sharp. The strongest peak of energy loss can lie far higher. Over 8 eV ε₁ often grazes zero, so the plasmon can be many eV wide, and another zero could have counted. Its energy hasn't been tested against measurement."], "structure": {"cell": {"a": 4.606, "b": 6.541, "c": 7.249, "beta": 107.72}, "sites": [["Mg", "2i", 0, 0.2467, 0], ["Mg", "4o", 0.3409, 0.2494, 0.6701], ["Au", "1d", 0.5, 0, 0], ["Zn", "1e", 0.5, 0.5, 0], ["Zn", "2m", 0.1631, 0, 0.3415], ["Zn", "2n", 0.1599, 0.5, 0.3351]], "relaxed_in": "r²SCAN", "starting_structure": "a calculated one from the Alexandria database"}, "values": {"unscreened_plasma_energy_of_free_electrons_eV": 7.66, "least_unscreened_plasma_energy_over_polarisations_eV": 7.4, "polarisation_of_plasmon_and_onset": "none, as they are those of the mean ε", "lowest_plasmon_eV": 11.62, "interband_onset_eV": null, "reflectance_percent": {"450 nm": 74, "550 nm": 89, "633 nm": 91, "650 nm": 91}, "permittivity_at_633_nm": {"ε1": -32, "ε2": 9.7}, "dip_in_reflectance": {"wavelength_nm": 450, "reflectance_percent": 74}, "interband_ε2": {"0.5 eV": 75, "0.75 eV": 69, "1 eV": 81, "1.25 eV": 48, "1.5 eV": 24, "2 eV": 8.3, "3 eV": 8.3, "5 eV": 1.7}, "plasmonic_quality_−ε1/ε2_at_633_nm": 3.3, "colour_CIELAB": {"L*": 95, "a*": -1, "b*": 9, "C*": 9}, "sunlight_absorbed_by_an_opaque_piece_percent": 13, "daylight_through_a_10_nm_film_percent": 26, "width_of_hyperbolic_range_eV": 0.0, "absorption_of_a_small_sphere_in_water_um2_per_um3": {"400 to 700 nm": 8.9, "700 to 1350 nm": 1.1}, "mean_interband_ε2_from_800_to_2500_nm": 59}, "ground_state": {"method": "r²SCAN", "program": "dft", "energy_above_hull_meV_per_atom": 79, "magnetic_order": "none"}, "notes_on_the_results": {"notes": ["The free electrons' plasma energy is 7.66 eV (7.9 nearly perpendicular to the bc plane, 7.6 along b and 7.4 at 3° from c). With the transitions between bands, the lowest plasmon lies at 11.62 eV, where the mean ε₁ rises through zero and ε₂, with the free electrons' part, is 0.62.", "Up to 8 eV, the mean ε₂ of the transitions between bands has local peaks of 84 at 0.9 eV and 9.7 at 2.8 eV. It is already over 1 at 0.3 eV, the lowest energy that is looked at, so no onset is given. A clear window, in which it stays under 1 just above the plasmon, is looked for only where the plasmon lies under 5 eV.", "The absorption of a small sphere of it in water has no strong, clear peak between 0.5 and 5 eV, but rises to 194 μm² per μm³ by 5 eV. The sphere's plasmon needs ε₁ near −3.5 and a small ε₂."]}, "run_times": {"this_property": ["r²SCAN single point with independent-particle optics (12 atoms, 300 k-points, 75-point k-mesh for the optics, 134 bands, k·p interpolation between the k-points): 41 s on 16 vCPUs (AMD EPYC)."]}}